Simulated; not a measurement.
{"step": "CH3NCCH2* → CH3N* + CH2C*", "face": "NiAl(110)", "about": "Part of a network of reactions for the thermal atomic layer deposition of NiAl on itself. The slab was cut from the crystal at rev-vdW-DF2's lattice (a = 2.881 Å), and is 6.2 Å thick, with its lowest 50% of atoms held and Al and Ni outermost. In rev-vdW-DF2 it had the lowest surface energy of 8 endings of 5 low-index faces that aren't polar, each in its smallest cell, at chemical potentials midway between those of the film's equilibria with its two neighbouring solids. In rev-vdW-DF2's tests of this slab with Cl, CO and an adatom, a finer k-mesh than the energies' moved an energy of adsorption by up to 0.02 eV (1.2%), a wider cell (where the site was the same) by 0.01 eV (1.1%), and more held layers by 0.04 eV (2.9%), where the percentages are of those energies' mean size.", "method": "Plane-wave PAW DFT in our DFT code. rev-vdW-DF2 made the structures and vibrations, from starts that learned potentials proposed, and r²SCAN+rVV10, optB88-vdW and RPBE are single points on those structures. optB88-vdW is close kin to rev-vdW-DF2, so their agreement shows little, and RPBE has no dispersion, so it binds large fragments too weakly. A star marks what is adsorbed. Each fragment is alone in its cell on a clean face, where a film that grows is crowded and rough. Energies are electronic, with no zero-point energy unless they say so. The slab is Al32Ni32, with its lowest 32 atoms held, in a cell of 0.94 nm² by 22.5 Å, with a dipole correction. Its k-mesh is 2×2 shifted for structures and 3×3 for energies, which are extrapolated from a Gaussian smearing of 0.2 eV. Each energy had a search for lower electronic states. rev-vdW-DF2's also tested for a magnet, and the other methods have spin only where it found one. Wavenumbers are with the slab held still, so by the reduced mass the stretch of a bond to one of its atoms is too low, by up to about half where that atom is much the lighter. Reactants and products are each at their lowest found, and apart, from runs that aren't among those timed here. Free molecules and solids were relaxed in rev-vdW-DF2 too, in cells and meshes of their own, and each method has one cutoff for them and the slab. Atoms count as bonded within 1.22 times the sum of their covalent radii plus 0.1 Å, and hollows of different stacking aren't told apart.", "search": "The learned potential PET-MAD began 18 scans and 40 guesses with the bonds half made, and refined the lowest, which it also tried at 24 other places. Another learned potential climbed from 32 copies of the lowest tops. DFT tried 2 of the lowest paths, and a lower one may exist. Moves between sites and conformers are taken to be faster than the step. One calculator jumped between all these structures, which is the likely cause of any warning on its trajectory's energy.", "known_errors": ["Against 15 barriers of small molecules on Ru, Rh, Ir and NiAl, derived from measurements (three are those of functionals that match molecular beams, one of them RPBE), the mean absolute error was 0.41 eV (46% of the mean size) in rev-vdW-DF2, 0.50 (55%) in r²SCAN+rVV10, 0.35 (39%) in optB88-vdW and 0.16 (18%) in RPBE. On average rev-vdW-DF2 put the 7 from the gas 0.56 eV (77%) too low, the 5 splittings on the surface 0.29 eV (31%) too low and the 3 recombinations 0.28 eV (22%) too high. In rev-vdW-DF2, 29 differences between them of over 0.2 eV (0.87 on average) were 58% off, and 86% had the right sign. So rev-vdW-DF2 missed our pass mark (0.2 eV and 25%, with differences under 50% off and 85% right in sign). RPBE met it. Trends between faces are barely tested. No measured case had a halogen, a precursor or a large ligand, or was on Mo or a silicide.", "A random 162 steps were searched again on PET-MAD alone, about three times as hard and from another seed. In rev-vdW-DF2 its top was over 0.1 eV lower (about 14% of a typical barrier) in 24, and that much higher in 11. Only 10 of the lower ones were converged saddles that lead to the products, and those were at most 0.5 eV lower.", "As a test of the program alone, VASP made r²SCAN+rVV10 single points on the same structures for 1099 steps of smaller fragments without spin. Its barriers differed from our DFT code's by a mean 0.004 eV (0.6% of their mean size), and by at most 0.03."], "outcome": "The top is a saddle that was converged on DFT's forces, with a negative curvature along its mode. DFT relaxations from its two sides gave the structures before and after it. Those could stop at 0.05 eV/Å, so either may be a shelf and no true minimum.", "top_above_the_reactants_eV": {"rev-vdW-DF2": 1.17, "r²SCAN+rVV10": 1.2, "optB88-vdW": 1.18, "RPBE": 1.25, "range": "0.08 eV, 7% of their mean size (0.03 eV without RPBE)"}, "top_above_the_free_molecule_eV": {"rev-vdW-DF2": -0.76, "r²SCAN+rVV10": -1.01, "optB88-vdW": -0.73, "RPBE": 0.54, "range": "1.55 eV, 204% of their mean size (0.28 eV without RPBE)", "signs": "differ, but only by RPBE's"}, "reaction_energy_eV": {"rev-vdW-DF2": 0.0, "r²SCAN+rVV10": -0.04, "optB88-vdW": -0.04, "RPBE": -0.03, "range": "0.04 eV, of values near zero (0.04 eV without RPBE)", "signs": "too near zero to tell"}, "rates": {"about": "By transition-state theory, at kT/h over the highest in free energy of the top and the two sides, with no tunnelling, diffusion or count of equivalent paths. Where two fragments meet, a constant is per site, and is to be multiplied by both coverages. The adsorbate's atoms vibrate harmonically on a rigid slab, with imaginary modes and those under 50 cm⁻¹ raised to that, which understates the entropy of what is loosely bound.", "°C": [200, 300, 400], "forward": {"rev-vdW-DF2_zero_point_change_to_the_top_eV": -0.08, "rev-vdW-DF2_prefactor_over_the_top_at_300_°C_per_s": "9.6e+12", "log10_rate_constant_per_s": {"rev-vdW-DF2": [1.3, 3.4, 4.9], "r²SCAN+rVV10": [1.0, 3.1, 4.6], "optB88-vdW": [1.2, 3.3, 4.8], "RPBE": [0.5, 2.7, 4.3], "range": [0.8, 0.7, 0.6], "range_without_RPBE": [0.3, 0.3, 0.3]}}, "backward": {"rev-vdW-DF2_zero_point_change_to_the_top_eV": -0.01, "rev-vdW-DF2_prefactor_over_the_top_at_300_°C_per_s": "3.0e+12", "log10_rate_constant_per_s": {"rev-vdW-DF2": [0.2, 2.3, 3.9], "r²SCAN+rVV10": [-0.6, 1.7, 3.3], "optB88-vdW": [-0.3, 1.9, 3.5], "RPBE": [-1.0, 1.3, 3.0], "range": [1.2, 1.0, 0.9], "range_without_RPBE": [0.8, 0.6, 0.6]}}, "from_the_gas": {"about": "Of an ideal gas that is trapped at every collision, and then either leaves or takes this step, on 15 sites a nm².", "collisions_per_site_and_s_at_10_Pa": [11000.0, 9900.0, 9100.0], "log10_chance_per_collision": {"rev-vdW-DF2": [0.0, -0.1, -0.3], "r²SCAN+rVV10": [0.0, 0.0, 0.0], "optB88-vdW": [0.0, -0.1, -0.5], "RPBE": [-11.7, -10.6, -9.8], "range": [11.7, 10.6, 9.8], "range_without_RPBE": [0.0, 0.1, 0.5]}}}, "in_rev-vdW-DF2": {"apart": {"CH3NCCH2*": "C to 1 Al; C to 1 Al and 1 Ni; N to 1 Al and 1 Ni", "CH3N*": "N to 2 Al and 1 Ni", "CH2C*": "C to 2 Al and 2 Ni; C to 1 Ni"}, "along_the_path": {"before": {"eV_against_the_top_on_the_structures_mesh": -1.18, "parting_C4–N5_Å": 1.39, "bonded": "C to 1 Al; C to 1 Al and 1 Ni; N to 1 Al and 1 Ni"}, "top": {"eV_against_the_top_on_the_structures_mesh": 0.0, "parting_C4–N5_Å": 1.86, "bonded": "C to 1 Al; C to 2 Al and 2 Ni; N to 2 Al and 1 Ni"}, "after": {"eV_against_the_top_on_the_structures_mesh": -0.73, "parting_C4–N5_Å": 2.79, "bonded": "C to 1 Al and 2 Ni; N to 2 Al and 1 Ni"}}, "at_the_top": {"bonds_to_the_slab_Å": {"C1–Al(s)": [2.2], "C4–Ni(s)": [1.93, 1.97], "C4–Al(s)": [2.2, 2.44], "N5–Al(s)": [1.92, 2.14], "N5–Ni(s)": [1.98]}, "own_bonds_Å": {"C1–H2": 1.1, "C1–H3": 1.1, "C1–C4": 1.42, "C4–N5": 1.86, "N5–C6": 1.47, "C6–H7": 1.1, "C6–H8": 1.1, "C6–H9": 1.1}, "bader_charge_e": -1.91, "bader_charges_e": {"C1": -0.37, "H2": 0.04, "H3": 0.03, "C4": -0.55, "N5": -1.42, "C6": 0.32, "H7": 0.01, "H8": 0.02, "H9": 0.02}, "work_function_eV": {"clean": 4.89, "with_it": 4.26}, "d_band_centre_of_the_bonded_atoms_when_clean_eV": -1.53, "largest_move_of_a_slab_atom_Å": 0.28, "wavenumbers_cm-1": "459i 139 153 188 214 257 303 336 444 463 526 628 813 983 1028 1081 1106 1189 1383 1404 1426 1442 2910 2966 2976 2990 3042", "structure_Å": "C1 0.00 0.00 2.04; H2 0.39 0.88 2.56; H3 -0.71 -0.60 2.63; C4 0.75 -0.58 0.99; N5 1.19 -2.37 1.23; C6 1.07 -2.70 2.65; H7 0.05 -3.00 2.92; H8 1.36 -1.84 3.28; H9 1.75 -3.54 2.88; Al(s) -0.88 0.61 0.13; Al(s) 2.64 -1.84 0.08; Ni(s) 1.84 0.55 -0.14; Ni(s) -0.21 -1.91 -0.10; Al(s) 0.91 -4.11 0.01"}}, "notes": ["No barrier was sought between the gas and its adsorbed state."], "run_times": ["a search for a fragment's poses with the learned potential PET-MAD (73 atoms): 574 s on 16 vCPUs (AMD EPYC).", "a search for a step's saddles with the learned potential PET-MAD (73 atoms): 791 s on 16 vCPUs (AMD EPYC).", "rev-vdW-DF2 search for a saddle and its ends in our DFT code, with the learned potential PET-MAD choosing the steps (73 atoms): 396 s on 16 vCPUs (AMD EPYC).", "rev-vdW-DF2 relaxation of a slab in our DFT code (64 atoms): 23 s on 16 vCPUs (AMD EPYC).", "rev-vdW-DF2 single point on a slab in our DFT code, with a search for lower electronic states, 3 runs (64 to 73 atoms): 11 to 190 s each on 16 vCPUs (AMD EPYC).", "r²SCAN+rVV10 single point on a slab in our DFT code, with a search for lower electronic states, 2 runs (64 to 73 atoms): 71 to 115 s each on 16 vCPUs (AMD EPYC).", "optB88-vdW single point on a slab in our DFT code, with a search for lower electronic states, 2 runs (64 to 73 atoms): 18 to 44 s each on 16 vCPUs (AMD EPYC).", "RPBE single point on a slab in our DFT code, with a search for lower electronic states, 2 runs (64 to 73 atoms): 17 to 39 s each on 16 vCPUs (AMD EPYC).", "searches for saddles and their ends with a learned potential, and not DFT (73 atoms): 19 s on one shared H100.", "rev-vdW-DF2 force constants of an adsorbate by finite differences in our DFT code, 2 runs (73 atoms): 295 to 363 s each on 16 vCPUs (AMD EPYC)."]}